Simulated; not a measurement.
{"formula": "Sr2MgAu2", "space_group": "P4/mbm", "property": "plasma frequency and Fermi velocity", "method": {"name": "r²SCAN", "program": "The DFT code and BoltzTraP2 26.3.1", "known_error": "In our tests on 28 metals, its plasma frequencies missed the measured ones by 13% in the median and were mostly too high, most of all in the magnets Fe and FeSn, at 1.7 and 2.6 times the measured."}, "notes": ["BoltzTraP2 interpolated the bands from 3213 irreducible k-points. The sums over the Fermi surface are at 300 K, without spin–orbit coupling. The plasma frequency is Drude's, unscreened. All electrons are taken to have one mean free path λ, which isn't calculated. Correlations that make electrons heavier are left out."], "values": {"plasma_frequency_eV": 4.3, "rms_fermi_velocity_1e5_m_per_s": 6.16, "resistivity_times_mean_free_path_1e-16_ohm_m2": 17.7, "lowest_plasma_frequency_eV": 3.64, "highest_plasma_frequency_eV": 4.59, "resistivity_times_mean_free_path_along_best_axis_1e-16_ohm_m2": 16.1, "resistivity_times_mean_free_path_along_worst_axis_1e-16_ohm_m2": 22.3}, "structure": {"cell": {"a": 7.999, "c": 4.393}, "sites": [["Sr", "4g", 0.17, 0.67, 0], ["Mg", "2b", 0, 0, 0.5], ["Au", "4h", 0.3679, 0.8679, 0.5]], "relaxed_in": "r²SCAN", "starting_structure": "a calculated one from the Alexandria database"}, "ground_state": {"method": "r²SCAN", "program": "dft", "energy_above_hull_meV_per_atom": 49, "magnetic_order": "none"}, "notes_on_the_results": {"notes": ["The plasma frequency is 4.59 eV in the ab plane and 3.64 along c, with a root mean square of 4.30. On their own k-mesh, these sums have 0.52 states per eV and atom at the Fermi level.", "The resistivity times λ is 16.1 × 10⁻¹⁶ Ω m² in the ab plane and 22.3 along c, with a harmonic mean of 17.7.", "The remaining notes are on the crystal's structure and ground state.", "Another structure of this formula, one from Alexandria in space group C2/m, lies 26 meV per atom below the crystal."]}, "run_times": {"this_property": ["r²SCAN single point with band energies (10 atoms, 160 k-points, bands at 40 k-points): 20 s on 4 vCPUs (Intel Xeon).", "r²SCAN single point with band energies, 12 runs (10 atoms, 160 k-points): from 9 s (bands at 320 k-points) to 1.9 min (bands at 1,215 k-points) on 16 vCPUs, summing to 6.1 min.", "BoltzTraP2, band interpolation and Boltzmann transport, 5 runs (10 atoms, 8 bands): from 6 s (90 irreducible k-points) to 15 s (1,215 irreducible k-points) on 4 vCPUs (Intel Xeon), summing to 41 s.", "BoltzTraP2, band interpolation and Boltzmann transport (10 atoms, 8 bands, 3,213 irreducible k-points): 50 s on 32 vCPUs (Intel Xeon).", "Together these used 2.1 vCPU-hours."]}}